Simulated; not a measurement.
{"formula": "BeAlSiO4(OH)", "space_group": "P2_1/c", "property": "relaxed structure and ground state", "method": {"name": "BEEF-vdW", "program": "VASP 6.6.1", "in_general": "The crystal is relaxed with density functional theory in VASP, a plane-wave PAW code, using BEEF-vdW, a nonlocal van der Waals functional that was trained on molecules, solids and surfaces, with spin. DFT starts from a learned potential's guess (PET-MAD or PET-OMat) where that lies near the starting structure, and from the starting structure too where the guess goes far. A few collinear magnetic orders are tried wherever a moment survives, and the relaxation keeps the starting symmetry unless such an order lowers it. All this is at 0 K, for perfectly ordered crystals, without zero-point energy, spin–orbit coupling or a Hubbard U. VASP gives the energies, forces and stresses, and our own optimiser moves the atoms and the cell, with the stress corrected for the finite cutoff."}, "structure": {"cell": {"a": 4.69, "b": 14.507, "c": 4.832, "beta": 100.43}, "sites": [["Be", "4e", 0.0449, 0.1991, 0.3244], ["Al", "4e", 0.4557, 0.5554, 0.2496], ["H", "4e", 0.5114, 0.2037, 0.475], ["Si", "4e", 0.0358, 0.6003, 0.6784], ["O", "4e", 0.0223, 0.6996, 0.8441], ["O", "4e", 0.1508, 0.6234, 0.382], ["O", "4e", 0.2634, 0.533, 0.8825], ["O", "4e", 0.2878, 0.0527, 0.8997], ["O", "4e", 0.3806, 0.1681, 0.3392]], "relaxed_in": "BEEF-vdW", "starting_structure": "a measured one from the Crystallography Open Database", "before_relaxation": {"space_group": "P2_1/c", "cell": {"a": 4.634, "b": 14.322, "c": 4.78, "beta": 100.31}, "sites": [["Be", "4e", 0.0429, 0.1994, 0.3259], ["Al", "4e", 0.4571, 0.5553, 0.2488], ["H", "4e", 0.489, 0.198, 0.437], ["Si", "4e", 0.0364, 0.6003, 0.6775], ["O", "4e", 0.0248, 0.6998, 0.8431], ["O", "4e", 0.1521, 0.623, 0.38], ["O", "4e", 0.263, 0.5324, 0.8818], ["O", "4e", 0.2887, 0.0531, 0.8994], ["O", "4e", 0.3794, 0.168, 0.3404]]}}, "values": {"volume_Å3_per_atom": 8.98, "density_g_per_cm3": 2.98, "formation_energy_eV_per_atom": -2.554, "band_gap_eV": 5.63, "least_direct_gap_eV": 5.76, "magnetic_order": "none"}, "measured": ["Measured at an unlisted temperature: a = 4.634 Å, b = 14.322 Å, c = 4.780 Å and β = 100.31° (Hazen et al., American Mineralogist 71, 977, 1986; COD 9001014). The relaxed volume is 3.6% larger. In the measured cell, the relaxed fractional coordinates put every atom but H within 0.02 Å of its measured place, and every H within 0.21 Å. A measured place of H is often rough, above all where it was found with X-rays, which hardly see H and put it too near the atom that it is bonded to."], "notes_on_the_results": {"notes": ["Relaxed BeAlSiO₄(OH): space group P2_1/c, 36 atoms in the primitive cell, 8.98 Å³ per atom, 2.98 g/cm³", "Neighbours: Be has 4 O at 1.63 to 1.69 Å [BeO₄ tetrahedron, angles 105 to 114°]. Al has 6 O at 1.87 to 2.02 Å [AlO₆ octahedron, angles 80 to 99°]. H has 1 O at 0.96 Å, and faces 1 O at 2.20 Å (O–H···O 136°). Si has 4 O (1 at 1.64, 2 at 1.65 and 1 at 1.66 Å) [SiO₄ tetrahedron]. O1 has 1 Si at 1.66 Å and 2 Be at 1.68 and 1.69 Å. O2 has 1 Be at 1.65 Å, 1 Si at 1.65 Å and 1 Al at 1.94 Å. O3 and O4 have 1 Si at 1.64 to 1.65 Å and 2 Al at 1.87 to 2.02 Å. O5 has 1 H at 0.96 Å, 1 Be at 1.63 Å and 1 Al at 1.89 Å. The shortest Be–Si distance is 2.79 Å, Be–Be 2.83 Å, Al–Al 2.87 Å, Be–Al 3.11 Å, Al–Si 3.15 Å and Si–Si 3.37 Å.", "DFT ends in this structure both from the starting structure and from a learned potential's guess.", "Formation energy: −2.554 eV per atom, from hcp Be (space group P6_3/mmc), fcc Al (space group Fm-3m), H₂ molecules, Si (space group Fd-3m) and O₂ molecules.", "Magnetism: no moments survive from a start with parallel spins.", "Band gap (BEEF-vdW): 5.63 eV, indirect, from the zone-boundary point k = (0, 0, 0.5) to Γ. The least direct gap is 5.76 eV, at Γ. Here k is in the reciprocal axes of the conventional cell."]}, "run_times": {"this_calculation": ["The learned potential PET-MAD, first guess at the structure, which DFT may not use (36 atoms): 20 s on 4 vCPUs (AMD EPYC).", "VASP, BEEF-vdW single point, 3 runs (36 atoms): from 90 s (16 k-points, spin-polarised, light settings) to 1.9 min (72 k-points) on 32 vCPUs, summing to 5.2 min.", "The learned potential PET-OMat, finite-difference Hessian to precondition DFT's relaxation, 2 runs (36 atoms): 15 s each on 4 vCPUs (AMD EPYC).", "VASP, BEEF-vdW relaxation, 2 runs (36 atoms): 4.9 min (16 k-points, 5 steps) and 7.8 min (12 k-points, 14 steps) on 32 vCPUs.", "VASP, BEEF-vdW single point with band energies (36 atoms, 30 k-points, bands at 102 k-points): 9.1 min on 32 vCPUs (AMD EPYC).", "Together these used 14 vCPU-hours."]}}